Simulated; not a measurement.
{"formula": "C16H24CoN6O12", "space_group": "P-1", "property": "magnetic ground state among collinear orders", "method": {"name": "r²SCAN+rVV10", "program": "dft", "known_error": "On insulators without a U in our tests, it told rightly whether a magnet has a net moment or is an antiferromagnet in 124 of 135, missed measured ordered moments by 0.4 μB on average, and gave an order to 9 of 22 that really have none. Its competing phases and elements may have used any of our builds. Put on one zero, their energies agreed within 0.13 meV per atom in nine of ten, but about one magnetic run in fifty ended in another state."}, "notes": ["The moments are spins alone, and a site's is that within a sphere whose radius is about 0.4 of its atom's shortest bond.", "A label such as O3 counts that element's sites, in the structure's order.", "Without a U, the gap in r²SCAN+rVV10 of a compound with moments on an open d shell can be several times too narrow."], "caution": "Some of these results are doubtful; see the notes after them.", "structure": {"cell": {"a": 6.742, "b": 8.709, "c": 9.162, "alpha": 86.03, "beta": 76.21, "gamma": 90.68}, "sites": [["N", "2i", 0.1722, 0.0039, 0.1589], ["N", "2i", 0.3233, 0.4585, 0.2161], ["N", "2i", 0.3673, 1, 0.3197], ["H", "2i", 0.019, 0.5228, 0.2692], ["H", "2i", 0.0997, 0.7479, 0.5442], ["H", "2i", 0.103, 0.4408, 0.0921], ["H", "2i", 0.1769, 0.6327, 0.1153], ["H", "2i", 0.2079, 0.1946, 0.7794], ["H", "2i", 0.2449, 0.2497, 0.9349], ["H", "2i", 0.2535, 0.504, 0.4435], ["H", "2i", 0.4032, 0.6499, 0.3194], ["H", "2i", 0.4434, 0.874, 0.1203], ["H", "2i", 0.4169, 0.6661, 0.8218], ["H", "2i", 0.4844, 0.9687, 0.3689], ["H", "2i", 0.484, 0.5261, 0.6384], ["Co", "1a", 0, 0, 0], ["C", "2i", 0.0877, 0.0928, 0.2735], ["C", "2i", 0.1062, 0.8367, 0.7315], ["C", "2i", 0.1449, 0.5166, 0.1702], ["C", "2i", 0.183, 0.1688, 0.5175], ["C", "2i", 0.2088, 0.0916, 0.3761], ["C", "2i", 0.3409, 0.9494, 0.1895], ["C", "2i", 0.3771, 0.5255, 0.3424], ["C", "2i", 0.4494, 0.3632, 0.1343], ["O", "2i", 0.03, 0.254, 0.5515], ["O", "2i", 0.1477, 0.1981, 0.8882], ["O", "2i", 0.181, 0.8595, 0.8398], ["O", "2i", 0.195, 0.7543, 0.6232], ["O", "2i", 0.3104, 0.1458, 0.5958], ["O", "2i", 0.4242, 0.3074, 0.0188]], "relaxed_in": "r²SCAN+rVV10", "starting_structure": "a measured one from the Crystallography Open Database"}, "values": {"magnetic_order": "ferromagnetic", "kind_of_order_is_decided_in_this_method": false, "net_moment_μB_per_formula_unit": 3.0, "magnetisation_T": 0.067, "site_moments_μB": {"Co": 2.59, "O3": 0.03}}, "ground_state": {"method": "r²SCAN+rVV10", "program": "dft", "energy_above_hull_meV_per_atom": 147}, "notes_on_the_results": {"notes": ["The lowest orders that were compared lie within 1 meV per magnetic atom of each other, so in this method the crystal would order only below about 10 K, if at all, unless other pairs of spins couple more strongly.", "Its volume ends 9% smaller than in the measured structure from which it began. The calculation leaves out thermal and zero-point expansion.", "The magnetic order is undecided, since the lowest states are too close to rank with confidence. One of them has opposed spins and no net moment, and the values are for another.", "This is the lowest state found from 19 collinear starts. With the two compared states relaxed and with the full k-points, the best other state, in which the share of Co–Co pairs that are opposed is all at 6.74 Å, all at 8.71 Å and all at 9.16 Å, lies within 0.1 meV per Co of it.", "Other spin states of Co were relaxed from the one that is given, of a net 3 μB per Co, with any net moment held. They kept its symmetry, so another distortion could lower them. The state of 1 μB lies 303 meV per Co higher."]}}